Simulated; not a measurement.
{"formula": "GeSi7", "space_group": "P-43m", "property": "Raman spectrum", "method": {"name": "harmonic modes at Γ, from force constants, Born charges and Raman tensors by perturbation theory in r²SCAN, with Placzek's formula for a powder's areas at 532 nm and 300 K, off resonance", "program": "The DFT code, with our own scripts for the modes, their symmetries and their areas", "known_error": "In our tests on 40 insulators, half of 110 measured Raman lines were met within 1.4%, and nine in ten within 7%."}, "notes": ["Strongest means of largest area. Widths aren't calculated, and a narrow line may stand taller.", "Only a few kinds of bond are examined in naming a mode's motion, so it may also stretch others.", "Polar modes are given at their transverse frequencies, with only the Raman area that is scattered within about 15 cm⁻¹ of those. Their longitudinal and oblique waves scatter at other frequencies, and are left out of the lines, the total and the shares."], "caution": "Some of these results are doubtful; see the notes after them.", "structure": {"cell": {"a": 5.469}, "sites": [["Ge", "1a", 0, 0, 0], ["Si", "3c", 0, 0.5, 0.5], ["Si", "4e", 0.2525, 0.2525, 0.2525]], "relaxed_in": "r²SCAN", "starting_structure": "a calculated one from the Materials Project"}, "values": {"lines_allowed_by_symmetry": 6, "strongest_line_cm-1": null, "strongest_line_percent_of_area": null, "strongest_line_efficiency_1e-9_per_cm_per_sr": null, "total_efficiency_1e-9_per_cm_per_sr": null, "lines": [{"frequency_cm-1": 129, "symmetry": "T2", "area_percent_of_strongest": null, "kinetic_energy_and_motion": "Si 61%, Ge 39%"}, {"frequency_cm-1": 345, "symmetry": "T2", "area_percent_of_strongest": null, "kinetic_energy_and_motion": "Si 69%, Ge 31%; stretches Ge–Si"}, {"frequency_cm-1": 410, "symmetry": "A1", "area_percent_of_strongest": null, "kinetic_energy_and_motion": "Si 100%; stretches Ge–Si"}, {"frequency_cm-1": 415, "symmetry": "E", "area_percent_of_strongest": null, "kinetic_energy_and_motion": "Si 100%"}, {"frequency_cm-1": 440, "symmetry": "T2", "area_percent_of_strongest": null, "kinetic_energy_and_motion": "Si 98%; stretches Si–Si"}, {"frequency_cm-1": 507, "symmetry": "T2", "area_percent_of_strongest": null, "kinetic_energy_and_motion": "Si 99%; stretches Si–Si"}], "optical_modes_by_where_symmetry_allows_them": {"Raman": "A1 + E", "Raman and infrared": "4T2", "neither Raman nor infrared": "2T1"}, "mean_electronic_permittivity": 12.04}, "ground_state": {"method": "r²SCAN", "program": "dft", "energy_above_hull_meV_per_atom": 4, "magnetic_order": "none"}, "notes_on_the_results": {"notes": ["In r²SCAN the least direct gap is only 0.59 eV, under our limit of 0.7 eV, below which a response of third order depends strongly on the gap, and may not be converged. So the lines' areas are unsettled, and nothing that rests on them counts as a value.", "By the unsettled areas, the line of largest area, at 507 cm⁻¹ and of symmetry T2, has an efficiency of 5141 × 10⁻⁹ per cm and steradian, and 62% of the area of all the transverse lines. Together, they have 8272 × 10⁻⁹ per cm and steradian.", "With a least direct gap of only 0.59 eV in r²SCAN, the Raman strengths are rough, and in our test a gap of 1.2 eV gave ZnO the wrong strongest line. They grow fast as a gap narrows, so any error in the gap shows in them, and a laser of 2.33 eV that is near the real gap, or above it, gives other strengths, by resonance.", "A separate calculation of its harmonic spectrum, by frozen waves, found no imaginary mode at its own wavevectors.", "The remaining notes are on the crystal's structure and ground state.", "At its size, the gap in r²SCAN is typically 20 to 40% too narrow, by our tests, and can be under half the real one."]}, "run_times": {"this_property": ["r²SCAN DFPT Γ-point phonons, permittivity and Born charges with their ground state (8 atoms, 256 k-points, further k-points of its own for the field's response): 77 s on 4 vCPUs (Intel Xeon 6975P-C).", "r²SCAN DFPT Raman tensors and χ⁽²⁾ with their ground state (8 atoms, 5×5×5 k-mesh, 8×8×8 k-mesh for the density and further k-points of its own for the field's response): 53 s on 16 vCPUs (AMD EPYC).", "Together these used 19 vCPU-minutes."]}}